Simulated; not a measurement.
{"formula": "Ra3MnSn2O9", "space_group": "P-3m1", "property": "relaxed structure and formation energy", "method": {"name": "r²SCAN+U (U = 1.7 eV on Mn)", "program": "dft", "known_error": "On oxides and halides with a U in our tests, it missed measured formation enthalpies by 0.03 eV per atom and volumes by 1% on average."}, "notes": ["DFT took every step of the relaxation. No distortion of lower symmetry was looked for, except any that an order of spins or orbitals brings, so the crystal may be unstable against one.", "The values with spin–orbit coupling rest on a further run, with no atom moved and the spins started along c. All the others leave it out.", "The hull is built from a list of measured and predicted phases of these elements, in the same method. Most of those were relaxed by a learned potential and then loosely by DFT, which in a few left the potential's cell as it was.", "The energies of the metals with a U, and of O₂, F₂ and Cl₂, each have a shift that is fitted to measured formation enthalpies.", "A label such as Ra1 counts that element's sites, in the structure's order.", "The formation energy is relative to bcc Ra, Mn's fitted energy, grey Sn and O₂'s fitted energy.", "Our list of phases has no other structure of this formula, so none was compared.", "Nearly all the compounds of Ra from which the hull is built are copies of like elements' compounds, so a missing competing phase is likelier than usual.", "Radium has no stable isotope, so this crystal is radioactive.", "Its gap is called direct or indirect in the zone of the magnetic cell, which is twice as large as the crystal's primitive cell and folds its bands.", "In our tests on oxides, the gap in r²SCAN with a U missed measured ones by 0.5 eV on average, and was about as often too wide as too narrow.", "r²SCAN+U can choose the wrong magnetic order, or give one to a crystal that really has none."], "caution": "Some of these results are doubtful; see the notes after them.", "structure": {"cell": {"a": 5.817, "c": 7.121}, "sites": [["Ra", "1a", 0, 0, 0], ["Ra", "2d", "1/3", "2/3", 0.3369], ["Mn", "1b", 0, 0, 0.5], ["Sn", "2d", "1/3", "2/3", 0.8279], ["O", "3e", 0.5, 0, 0], ["O", "6i", 0.1608, 0.8392, 0.6603]], "relaxed_in": "r²SCAN+U (U = 1.7 eV on Mn)", "before_relaxation": {"source": "a guess, made by putting other elements into a structure that a learned potential had relaxed, and scaling its cell", "space_group": "P-3m1", "cell": {"a": 5.833, "c": 7.159}, "sites": [["Ra", "1a", 0, 0, 0], ["Ra", "2d", "1/3", "2/3", 0.3365], ["Mn", "1b", 0, 0, 0.5], ["Sn", "2d", "1/3", "2/3", 0.8278], ["O", "3e", 0.5, 0, 0], ["O", "6i", 0.1615, 0.8385, 0.6599]]}}, "values": {"formation_energy_eV_per_atom": -2.379, "energy_above_hull_meV_per_atom": 86, "band_gap_eV": 0.87, "gap_is_direct": false, "least_direct_gap_eV": 1.01, "density_g_per_cm3": 8.87, "volume_Å3_per_atom": 13.91, "magnetic_order": "antiferromagnetic", "kind_of_order_is_decided_in_this_method": false, "net_moment_μB_per_formula_unit": 0.0, "formation_energy_with_spin_orbit_eV_per_atom": -2.374, "band_gap_with_spin_orbit_eV": 0.77, "dimensions_of_bonding": 3, "is_polar": false, "nearest_neighbours_Å": {"Mn–O": 1.98, "Sn–O": 2.08, "Ra–O": 2.89}, "neighbours": {"Ra1": "12 O at 2.91 Å [RaO₁₂ cuboctahedron]", "Ra2": "12 O (3 at 2.89, 6 at 2.91 and 3 at 2.93 Å) [RaO₁₂ cuboctahedron]", "Mn": "6 O at 1.98 Å [MnO₆ octahedron]", "Sn": "6 O (3 at 2.08 and 3 at 2.11 Å) [SnO₆ octahedron]", "O1": "2 Sn at 2.08 Å (180° apart) and 4 Ra (2 at 2.91 and 2 at 2.93 Å)", "O2": "1 Mn at 1.98 Å, 1 Sn at 2.11 Å (Mn–O–Sn 179°) and 4 Ra (1 at 2.89 and 3 at 2.91 Å)"}, "shortest_distances_of_other_pairs_Å": {"Ra–Sn": 3.5, "Ra–Mn": 3.55}, "lowest_mixture_of_other_formulas": [{"formula": "RaSnO3", "space_group": "Pm-3m", "share_of_atoms": 0.667, "formation_energy_eV_per_atom": -2.454, "structure_is_by_analogy": true}, {"formula": "RaMnO3", "space_group": "P6_3/mmc", "share_of_atoms": 0.333, "formation_energy_eV_per_atom": -2.487, "structure_is_by_analogy": true}], "energy_above_that_mixture_meV_per_atom": 86}, "notes_on_the_results": {"notes": ["Through its 12 O, Ra1 shares faces with 6 Ra, 2 Mn and 6 Sn, and corners with 12 Ra. Through its 12 O, Ra2 shares faces with 6 Ra, 3 Mn and 5 Sn, and corners with 12 Ra. Through its 6 O, Mn shares faces with 8 Ra, and corners with 6 Sn. Through its 6 O, Sn shares faces with 8 Ra, and corners with 3 Mn and 3 Sn (Sn–O–Sn 180°).", "The magnetic order is undecided, since the lowest states are too close to rank with confidence.", "The gap depends on the order: in r²SCAN+U and on the same k-points, another state, with a net moment of 3.0 μB per formula unit, has a gap that is 0.25 eV narrower.", "Occupations of the d shells' natural orbitals, out of 1 for each spin, with U = 1.7 eV on Mn: Mn, majority 0.99 × 3, 0.51 × 2 and minority 0.28 × 2, 0.14 × 3."]}, "run_times": {"relaxation_and_ground_state": ["r²SCAN+U single point, 4 runs: from 18 s (15 atoms, 72 k-points, light settings) to 61 s (15 atoms, 4×4×4 k-mesh, spin-polarised) on 4 vCPUs (Intel Xeon), summing to 2.6 min.", "r²SCAN+U single point, 5 runs (spin-polarised): from 16 s (15 atoms, 243 k-points) to 1.8 min (30 atoms, 144 k-points) on 16 vCPUs (Intel Xeon), summing to 4.0 min.", "r²SCAN+U relaxation (15 atoms, 100 k-points, spin-polarised, 7 steps): 85 s on 16 vCPUs (Intel Xeon).", "r²SCAN+U single point with band energies, 4 runs (30 atoms, spin-polarised): from 54 s (36 k-points, bands at 13 k-points) to 3.3 min (144 k-points, bands at 117 k-points) on 16 vCPUs (Intel Xeon), summing to 8.0 min.", "r²SCAN+U+SOC single point with band energies (30 atoms, 36 k-points, bands at 13 k-points): 9.2 min on 16 vCPUs (Intel Xeon).", "Together these used 6.2 vCPU-hours."]}}